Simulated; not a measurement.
{"formula": "LaPdGa3", "space_group": "I-4m2", "property": "electric field gradients and quadrupole couplings", "method": {"name": "r²SCAN", "program": "our DFT code", "known_error": "In our tests on 74 crystals, 83 quadrupole couplings of various elements lay typically 10% from the measured ones, and within 25% four times in five, though small ones can be far off."}, "notes": ["The gradients are for atoms at rest. Vzz is the tensor's principal value of largest size. A coupling is the size of eQVzz/h, for the isotope's tabulated quadrupole moment Q (Stone, IAEA, INDC(NDS)-0833, 2021). A site's number counts its element's sites in the structure's order.", "The gradient at Pd is what is left of large parts that cancel. In our repeats of gradients over 0.3 × 10²¹ V/m² that passed our other checks, our DFT code's and VASP's sizes differed by over a quarter at 3 of 36 sites of Pd and 12 of 55 of Pt."], "caution": "Some of these results are doubtful; see the notes after them.", "values": {"sites": {"La": {"Vzz_1e21_V_per_m2": 3.29, "asymmetry": 0.0, "isotope": "139La", "quadrupole_coupling_size_MHz": 16.4, "highest_NQR_line_MHz": 3.51}, "Pd": {"Vzz_1e21_V_per_m2": -3.32, "asymmetry": 0.0, "isotope": "105Pd", "quadrupole_coupling_size_MHz": 53.0, "highest_NQR_line_MHz": 15.9}, "Ga1": {"Vzz_1e21_V_per_m2": -3.89, "asymmetry": 0.0, "Vzz_axis": "along c", "isotope": "69Ga", "quadrupole_coupling_size_MHz": 16.1, "highest_NQR_line_MHz": 8.03}, "Ga2": {"Vzz_1e21_V_per_m2": -2.6, "asymmetry": 0.29, "Vzz_axis": "at right angles to c", "isotope": "69Ga", "quadrupole_coupling_size_MHz": 10.7, "highest_NQR_line_MHz": 5.45}}}, "structure": {"cell": {"a": 4.304, "c": 10.622}, "sites": [["La", "2a", 0, 0, 0], ["Pd", "2c", 0, 0.5, 0.25], ["Ga", "2d", 0, 0.5, 0.75], ["Ga", "4e", 0, 0, 0.3813]], "relaxed_in": "r²SCAN", "starting_structure": "a calculated one from the Materials Project"}, "ground_state": {"method": "r²SCAN", "program": "our DFT code", "energy_above_hull_meV_per_atom": 47, "magnetic_order": "none"}, "notes_on_the_results": {"notes": ["By Löwdin's projections, Ga1's p orbital along the axis of Vzz holds 0.77 electrons, and the two across it 0.71 each on average; Ga2's p orbital along the axis of Vzz holds 0.83 electrons, and the two across it 0.74 each on average. These counts move charge from anions to cations, so they compare only between sites with like neighbours, and to about 0.03 electron. In our tests an imbalance of under 0.2 electron followed the gradient poorly.", "At La and Pd, a coarser mesh of k-points may change the gradient by up to a quarter, or by 0.04 × 10²¹ V/m² where it is small.", "The remaining notes are on the crystal's structure and ground state.", "The crystal lies 47 meV per atom above another structure of this formula, one built by analogy in space group Cmcm."]}, "run_times": {"this_property": ["Our DFT code, r²SCAN single point with electric field gradients, 2 runs (5 atoms): 16 s (1,944 k-points) and 54 s (4,000 k-points) on 4 vCPUs.", "Our DFT code, r²SCAN single point (5 atoms, 864 k-points): 13 s on 4 vCPUs (AMD EPYC).", "Together these used 5.5 vCPU-minutes."]}}